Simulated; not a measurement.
{"formula": "Pb2SbAt", "space_group": "R-3m", "property": "electric field gradients and quadrupole couplings", "method": {"name": "r²SCAN+rVV10", "program": "dft", "known_error": "In our tests on 74 crystals, 83 quadrupole couplings of various elements lay typically 10% from the measured ones, and within 25% four times in five, though small ones can be far off."}, "notes": ["The gradients are for atoms at rest. Vzz is the tensor's principal value of largest size. A coupling is the size of eQVzz/h, for the isotope's tabulated quadrupole moment Q (Stone, IAEA, INDC(NDS)-0833, 2021).", "Spin–orbit coupling is left out, which can move the gradients at and beside Pb, Sb and At. In our tests it moved some heavy elements' by next to nothing, and Bi's in Bi₂Se₃ by over half.", "We haven't compared a gradient at Pb and At with measurement, so the known error doesn't cover it.", "The remaining notes are on the crystal's structure and ground state.", "Nearly all the compounds of At from which the hull is built are copies of like elements' compounds, so a missing competing phase is likelier than usual.", "Spin–orbit coupling, left out unless a result names it, is strong in At. In our r²SCAN tests it raised four astatides' formation energies by 0.2 eV per At atom, lowered KAtF₄'s by as much, and narrowed the astatides' gaps by up to 0.9 eV."], "caution": "Some of these results are doubtful; see the notes after them.", "values": {"sites": {"Pb": {"Vzz_1e21_V_per_m2": 8.81, "asymmetry": 0.0}, "Sb": {"Vzz_1e21_V_per_m2": -5.37, "asymmetry": 0.0, "Vzz_axis": "along c", "isotope": "121Sb", "quadrupole_coupling_size_MHz": 70.5, "highest_NQR_line_MHz": 21.2}, "At": {"Vzz_1e21_V_per_m2": 23.4, "asymmetry": 0.0}}}, "structure": {"cell": {"a": 4.617, "c": 23.668}, "sites": [["Pb", "6c", 0, 0, 0.2642], ["Sb", "3a", 0, 0, 0], ["At", "3b", 0, 0, 0.5]], "relaxed_in": "r²SCAN+rVV10", "starting_structure": "a guess, made by putting other elements into another crystal's structure, with its cell estimated from like compounds, by learned potentials and a fit to DFT's volumes"}, "ground_state": {"method": "r²SCAN+rVV10", "program": "dft", "energy_above_hull_meV_per_atom": 0, "magnetic_order": "none"}, "notes_on_the_results": {"notes": ["By Löwdin's projections, Sb's p orbital along the axis of Vzz holds 1.25 electrons, and the two across it 1.19 each on average. These counts move charge from anions to cations, so they compare only between sites with like neighbours, and to about 0.03 electron. In our tests an imbalance of under 0.2 electron followed the gradient poorly.", "At Pb and At, a coarser mesh of k-points may change the gradient by up to a quarter, or by 0.04 × 10²¹ V/m² where it is small.", "The remaining notes are on the crystal's structure and ground state.", "The ground state's bands, in r²SCAN+rVV10, touch or overlap only slightly, and that functional can close a real gap.", "Spin–orbit coupling takes the ground state's density of states at the Fermi level from 0.01 to 0.04 per eV per atom."]}, "run_times": {"this_property": ["r²SCAN+rVV10 single point with electric field gradients, 2 runs (4 atoms): 6 s (2,916 k-points) and 10 s (6,912 k-points) on 16 vCPUs (AMD EPYC).", "r²SCAN+rVV10 single point (4 atoms, 1,728 k-points): 46 s on 4 vCPUs (Intel Xeon).", "Together these used 7.3 vCPU-minutes."]}}